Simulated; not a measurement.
{"property": "adsorption energy", "adsorbate": "cyclohexene", "adsorbate_name": "cyclohexene", "adsorbate_formula": "C6H10", "surface": "α-cristobalite SiO₂(101) with 4.9 single silanols per nm²", "series": ["Adsorption of cyclohexene on the metals, nitrides and oxides that meet in selective deposition, changing the surface"], "definition": "The energy of the slab with one adsorbate, less those of the relaxed clean slab and the free adsorbate, so that a negative one means binding. It has no zero-point, thermal or spin–orbit term.", "method": "Plane-wave PAW DFT, with a dipole correction and Gaussian smearing of 0.01 eV, extrapolated to none. r²SCAN+rVV10 relaxed the slabs at a cutoff of 570 eV with the Γ point. rev-vdW-DF2, RPBE-D3, HSE06-D3 and ωB97M-V are self-consistent single points on those structures, at 510 eV (570 for ωB97M-V). D3 is the dftd3 library's, with zero damping for RPBE and Becke–Johnson damping for HSE06. The free adsorbate is in a box, at Γ, relaxed from a conformer that the learned potential OrbMol chose. The DFT code's cutoffs are the middle of a smooth edge, and its single points have its search for lower electronic states. The slab's runs have no spin, and that with the adsorbate was tested for a magnetic state.", "slab": "The slab was cut from the bulk crystal, with two sheets of tetrahedra. Its lowest layers are held at the bulk's places, and their cut bonds are capped with H. Its top was annealed with the learned potential PET-MAD-S 1.6, and r²SCAN+rVV10 then chose among several forms. Its cell has 64 O, 32 Si and 16 H, and one adsorbate on one side, which is 0.61 per nm².", "search": "The learned potential PET-MAD with D3 and another learned potential proposed poses from 240 starts and 48 further moves. DFT took a few steps in 10 trials, and went on to relax 3. The search was for the whole molecule, and didn't look for its reactions, whose products may lie much lower. Starts were put in contact, so a barrier may lie between the gas and a structure here.", "known_errors": "Against 14 measured energies of small molecules on hydroxylated silica, r²SCAN+rVV10 failed our check. It missed them by 0.51 eV on average (95% of their mean), mostly binding too strongly, and changes between like cases by 0.30 eV (326%). The other methods' errors in the energies were 83% in rev-vdW-DF2, 78% in RPBE-D3, 101% in HSE06-D3 and 93% in ωB97M-V. All but one of those cases set a powder against the best site of a small patch of glass, which has deep hollows and strained Si. They leave out additions across a Si–O bond, by a rule made after the first results. On quartz, the one crystal, r²SCAN+rVV10's error was 5%. In 76 adsorptions of molecules on silicon and, less often, its oxide and nitride, mostly weak ones, the mean differences from our values corrected to CCSD(T) were 8% (0.05 eV) for r²SCAN+rVV10, 10% for rev-vdW-DF2, 12% for ωB97M-V, 15% for RPBE-D3 and 17% for HSE06-D3. In 70 random cases, two searches that were at least as thorough as this one differed by over 0.05 eV in five (by up to 1.2 eV, or about 50%), and in a sixth only one of them found a minimum with the molecule whole. So a lower structure is missed in a few per cent or more. In 25 cases, 1.3 to 2 times the area moved the energy by 0.02 eV on average (1%), and 0.19 at most. In 27 cases on nine crystalline faces, a slab half as thick again moved it by 0.01 eV on average (1%) and 0.08 at most, but on rutile TiO₂(110) the thickness moved it by up to 0.3 eV (12%).", "adsorption_energy_eV": {"r²SCAN+rVV10": -0.61, "rev-vdW-DF2": -0.56, "RPBE-D3": -0.59, "HSE06-D3": -0.66, "ωB97M-V": -0.61}, "agreement": "The 5 functionals agree on the sign. They span 0.10 eV, or 16% of r²SCAN+rVV10's value.", "log10_of_the_desorption_rate_per_s": {"about": "Only an estimate, which takes the binding energy for the barrier. Its prefactor of 1e16 per second is assumed, and could be off by two or three powers of ten. Each 0.1 eV of error in the energy is about another, and r²SCAN+rVV10 mostly binds too strongly, so the true rate is probably higher, and may lie outside the range. A reaction may come first.", "150 °C": {"r²SCAN+rVV10": 9, "range_over_the_functionals": [8, 9]}, "300 °C": {"r²SCAN+rVV10": 11, "range_over_the_functionals": [10, 11]}}, "in_r²SCAN+rVV10": {"geometry": {"about": "A bond here is a distance within 0.4 Å of the sum of two covalent radii, or 0.3 Å with H.", "binding": "No atom of it is within bonding distance of the surface, and it has no ordinary hydrogen bond.", "pair_that_comes_nearest_to_a_bond_ang": {"adsorbate C to surface H": 2.12}, "height_of_its_lowest_C_over_the_outermost_O_ang": 1.21, "largest_move_in_the_slab_but_for_H_ang": {"O": 0.32}, "shortest_distance_to_its_periodic_images_ang": 8.08}, "parts_of_the_energy_eV": {"straining_the_slab": 0.08, "straining_the_adsorbate": 0.0, "joining_the_two_in_those_shapes": -0.69}, "rVV10's_term_within_the_whole_eV": -0.29, "bader_charges_e": {"net_on_the_adsorbate's_atoms": 0.05}, "dipole_of_the_free_adsorbate_debye": 0.39, "shift_of_the_vacuum_level_on_adsorption_eV": -0.22, "structure": {"about": "In Å, from the slab's nearest atom, with z along the outward normal.", "cell_ang": [[12.857, 0.0, 0.0], [-2.052, 12.692, 0.0], [0.0, 0.0, 29.0]], "adsorbate": ["C 0.24 -0.94 1.89", "C -1.00 -0.44 1.87", "C -2.20 -1.23 1.46", "C -1.82 -2.55 0.78", "C -0.68 -3.24 1.53", "C 0.57 -2.36 1.54", "H 1.07 -0.29 2.18", "H -1.16 0.59 2.18", "H -2.82 -1.43 2.35", "H -2.83 -0.63 0.80", "H -1.50 -2.34 -0.25", "H -2.69 -3.20 0.70", "H -0.46 -4.21 1.09", "H -1.00 -3.42 2.57", "H 1.07 -2.40 0.56", "H 1.30 -2.74 2.26"], "nearest_atoms_of_the_slab": ["H 0.00 0.00 0.00", "O -1.83 -5.91 -0.45", "O -0.21 -4.19 -1.77", "O -1.43 -0.85 -2.61", "O -3.92 -1.00 -1.77", "H -5.27 -3.66 -0.37", "O 0.91 -1.79 -2.23", "O 0.20 0.42 -0.86", "O -2.79 -4.31 -2.22", "O -5.52 -2.73 -0.44", "H -1.51 -6.81 -0.33", "Si 0.08 -0.40 -2.25", "O 4.01 -2.87 -0.75", "Si -1.48 -5.18 -1.86", "H 3.62 -0.42 -0.34", "Si 0.82 -3.34 -2.70", "H -4.14 -6.07 -0.44", "Si -2.90 -0.21 -2.75", "H 0.21 2.70 -0.36", "O 2.30 -3.94 -2.48", "O -2.77 1.34 -2.32", "Si -5.20 -1.99 -1.85", "O 3.86 0.51 -0.36"]}}, "orbital_levels_from_the_vacuum_eV": {"about": "A thin slab's edges differ from a thick crystal's, and may be those of either face. An empty level within 1.2 eV of the vacuum is left out.", "r²SCAN+rVV10": {"clean_slab_over_the_whole_zone": {"highest_filled": -8.31, "lowest_empty": -1.59}, "free_adsorbate": {"highest_filled": -5.91}, "with_the_adsorbate_on_the_mesh": {"highest_filled": -6.54, "lowest_empty": -1.38, "shares_of_those_on_the_adsorbate": [0.91, 0.09]}}, "HSE06": {"clean_slab_over_the_whole_zone": {"highest_filled": -9.17, "lowest_empty": -1.4}, "free_adsorbate": {"highest_filled": -6.46}, "with_the_adsorbate_on_the_mesh": {"highest_filled": -7.08, "shares_of_those_on_the_adsorbate": [0.91]}}}, "runs_below": "They are those on the slab with its adsorbate, and any that ran out of memory. The references' had like inputs, and are left out with their warnings. The first steps were stopped after six on purpose, which the DFT code can call a failure.", "run_times": ["relaxations with a learned potential, and not DFT (128 atoms): 46 s on one shared H100.", "search for poses with the learned potential PET-MAD-S 1.6.0 and D3 (128 atoms): 2,091 s on 16 vCPUs (AMD EPYC).", "r²SCAN+rVV10 first steps from several poses in the DFT code, 3 runs (128 atoms): 191 to 477 s each on 8 vCPUs (AMD EPYC).", "r²SCAN+rVV10 relaxation, 3 runs (128 atoms): 51 to 570 s each on 8 vCPUs (AMD EPYC).", "r²SCAN+rVV10 single point, 2 runs (128 atoms): 240 to 439 s each on 8 vCPUs (AMD EPYC).", "rev-vdW-DF2 and RPBE single points (128 atoms): 71 s on 8 vCPUs (AMD EPYC).", "HSE06 single point (128 atoms): 13 s on one H200.", "ωB97M-V single point (128 atoms): 17 s on one H200."]}